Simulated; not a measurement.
{"formula": "KZnSbS3", "space_group": "P2_1/m", "property": "band gap", "method": {"name": "HSE06, without phonons or spin–orbit coupling, but for the values that name the coupling", "program": "dft", "known_error": "In our tests on 150 semiconductors to which it gave 1 to 4 eV, HSE06 missed the measured gap by 0.3 eV on average, and was up to about 1 eV too narrow in ionic ones."}, "notes": ["HSE06's band edges were sought on its k-mesh, at points where the ground state's bands lie at or near their edges, and where its own levels pointed to a narrower gap. So a place that symmetry doesn't fix is usually taken from those bands, and is only rough.", "The change that spin–orbit coupling makes to the gap is from HSE06 made self-consistent with it.", "In our tests on 16 gaps under 4 eV, HSE06 with the coupling was 0.2 eV narrower than measured on average, and it can be 1 eV narrower in an ionic crystal.", "Coordinates of k are in the reciprocal axes of the conventional cell."], "structure": {"cell": {"a": 8.931, "b": 3.913, "c": 9.2, "beta": 99.25}, "sites": [["K", "2e", 0.1538, 0.25, 0.2063], ["Zn", "2e", 0.0967, 0.25, 0.5938], ["Sb", "2e", 0.6388, 0.25, 0.15], ["S", "2e", 0.1534, 0.25, 0.8516], ["S", "2e", 0.5939, 0.25, 0.8811], ["S", "2e", 0.8258, 0.25, 0.5145]], "relaxed_in": "r²SCAN+rVV10", "starting_structure": "a calculated one from the Alexandria database"}, "values": {"band_gap_eV": 2.59, "gap_type": "indirect", "valence_top_at": "near k = (0.27, 0.14, 0.12)", "conduction_bottom_at": "zone-boundary point k = (0.5, 0, 0)", "least_direct_gap_eV": 2.7, "least_direct_gap_at": "zone-boundary point k = (0.5, 0, 0)", "band_gap_with_spin_orbit_eV": 2.51, "least_direct_gap_with_spin_orbit_eV": 2.62}, "ground_state": {"method": "r²SCAN+rVV10", "program": "dft", "energy_above_hull_meV_per_atom": 57, "band_gap_eV": 2.11, "band_gap_with_spin_orbit_eV": 2.03, "magnetic_order": "none"}, "notes_on_the_results": {"notes": ["At their nearest, the two edges' k-points lie 0.28 Å⁻¹ apart."]}, "run_times": {"this_property": ["HSE06 single point with band energies, 2 runs (12 atoms): 13 s (12 k-points, bands at 2 k-points) and 27 s (36 k-points, bands at 4 k-points) on 16 vCPUs (Intel Xeon).", "HSE06+SOC single point with band energies (12 atoms, 12 k-points, bands at 2 k-points): 2.1 min on 16 vCPUs (Intel Xeon).", "Together these used 45 vCPU-minutes."]}}